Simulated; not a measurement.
{"formula": "AgZn2GaO4", "space_group": "I-42m", "property": "point defect", "of": {"defect": "Tb on Ag's site"}, "method": {"name": "r²SCAN supercell at one k-point, searched from several starting structures in PBEsol, relaxed in VASP, given its energies by single points in our DFT code, corrected for its size, and set against HSE06's band edges, with the 4f electrons of Tb held in the core, as many as Tb³⁺ has", "program": "VASP 6.6.1 for the supercells' structures, with our DFT code for their energies, our DFT code for the band edges and the permittivity, and pydefect 0.10.1 for the correction", "known_error": "This sort of defect wasn't checked systematically, but donors' levels deeper than 0.1 eV were 0.4 eV from measured ones on average, and anion vacancies' 0.6 eV; any level at which the 4f shell of Tb gains or loses an electron is missing, and so is any charge that needs one; formation energies were 0.5 eV off for Schottky and Frenkel pairs, nearly all in halides, and a like calculation of neutral oxygen vacancies was 0.8 eV off. All those tests but the oxygen vacancies' had VASP's energies for the supercells, and not our DFT code's. The cells weren't relaxed again in our DFT code, which would usually change the energies only slightly."}, "notes": ["Charges from +2 to 0 were calculated, in a supercell of 64 atoms whose images lie 9.7 Å apart. There, at one mean-value k-point, away from Γ, VASP relaxed eight defect structures with PBEsol, and then, with r²SCAN, the best at each charge that the defect held. A relaxation stops, often at its first step in the second functional, once it is predicted to gain under 4 meV more in the first or 8 meV in the second, and that gain is counted. One that runs out of steps may have up to 50 meV left. The size correction (after Kumagai and Oba) uses a static permittivity of 9.4 to 10.9 by axis.", "Only the nearest neighbours are listed, so longer bonds may be left out.", "The remaining notes are on the crystal's structure and ground state.", "r²SCAN puts Cu's and Ag's filled d levels too high, so such a compound's gap is typically 0.8 to 1.5 eV too narrow, and can close."], "caution": "Some of these results are doubtful; see the notes after them.", "structure": {"cell": {"a": 4.84, "c": 8.588}, "sites": [["Ag", "2a", 0, 0, 0], ["Zn", "4d", 0, 0.5, 0.25], ["Ga", "2b", 0, 0, 0.5], ["O", "8i", 0.2091, 0.2091, 0.3637]], "relaxed_in": "r²SCAN", "starting_structure": "a calculated one from the Alexandria database"}, "values": {"host_band_gap_eV": 1.65, "stable_charges": [2, 1, 0], "further_charges_may_be_stable": true, "transition_levels": [{"charges": "+2/+1", "above_valence_band_eV": 1.53, "below_conduction_band_eV": 0.11, "kind": "shallow donor"}, {"charges": "+1/0", "above_valence_band_eV": 1.62, "below_conduction_band_eV": 0.03, "kind": "shallow donor"}], "formation_energy_with_fermi_level_at_valence_band_top_eV": {"+2": -0.67, "+1": 0.87, "0": 2.48}, "formation_energy_with_fermi_level_in_mid_gap_eV": 0.98, "growth_for_these_energies": {"chemical_potentials_from_elements_at_0_K_eV": {"Tb": -9.0, "Ag": 0.0}, "in_equilibrium_with": ["the phases into which the crystal would decompose, in its place", "elemental Ag", "solid ZnO from the Materials Project", "solid AgGaO₂ from the Materials Project", "solid Tb₃Ga₅O₁₂ from the Materials Project", "solid ZnGa₂O₄ from the Materials Project"]}}, "ground_state": {"method": "r²SCAN", "program": "our DFT code", "energy_above_hull_meV_per_atom": 79, "magnetic_order": "none"}, "notes_on_the_results": {"notes": ["Aligned by the mean electrostatic potential, HSE06's valence-band top lies 0.85 eV below r²SCAN's, and its conduction-band bottom 0.36 eV above r²SCAN's, whose gap is 0.44 eV with the supercell's settings. Unless it is said below, a deep level stays put while those edges move, so its depth changes by that edge's shift.", "The formation energies and levels are from single points in our DFT code with r²SCAN, at the same k-point, on the structures that VASP relaxed: the perfect cell's and the defect's at a charge of +2. The elements' energies are our DFT code's too, as the chemical potentials are. The structures, the spins, the orbitals that decide which states count and the band masses are VASP's. So are r²SCAN's own gap and band edges above. Our DFT code holds the 4f electrons of Tb in the core too, with an f projector that was set by agreement with VASP.", "The level (+2/+1) is shallow: no deeper state of its electron was found by a search that began in PBEsol, and a hydrogen-like model with a calculated band mass of 0.19 free-electron masses binds it by roughly 0.11 eV. The level (+1/0) is shallow: no deeper state of its electron was found by a search that began in PBEsol, and a hydrogen-like model with a calculated band mass of 0.19 free-electron masses binds it by roughly 0.027 eV.", "At a charge of +2, it has 4 O at 2.18 Å, where Ag had 4 O at 2.31 Å.", "By these energies the crystal can't form from O₂ at 1000 K and 1 bar (−1.10 eV for O), so, of the growths that its competing phases allow, the one that needs the least of that gas is taken, whether or not it is the best. The competing phases have Tb only as trivalent, so a real phase with another valence could raise the defect's least cost. These energies put the crystal 79 meV per atom above its competing phases of other formulas, so it is taken as level with them, which narrows the chemical potentials' range or fixes them.", "The 4f electrons of Tb are held in the core, so any band edge, level or trapping that they would bring is left out. No run was made at a negative charge, since the search stops where PBEsol shows no level of the defect's own for more electrons, so such a state isn't ruled out.", "With the Fermi level less than 0.33 eV above the valence-band top its energy is below zero, so it would form until it had pushed the Fermi level back. No growth is in equilibrium with so unstable a crystal. Its own atoms' chemical potentials are on average 0.08 eV higher than those that are used, and one element's may be many times that, which would shift the formation energies, but not the levels."]}, "run_times": {"this_property": ["Our DFT code, r²SCAN single point, 2 runs: 4 s (8 atoms, 5×5×5 k-mesh) and 21 s (64 atoms, 1 k-point) on 4 vCPUs.", "Our DFT code, r²SCAN single point (64 atoms, 1 k-point, charged cell): 6 s on 16 vCPUs (Intel Xeon).", "Our DFT code, HSE06 single point (8 atoms, 6×6×6 k-mesh): 22 s on 16 vCPUs (AMD EPYC).", "Our DFT code, r²SCAN single point with band energies (8 atoms, 6×6×6 k-mesh, bands at 4 k-points): 7 s on 4 vCPUs (AMD EPYC).", "Our DFT code, r²SCAN DFPT Γ-point phonons, permittivity and Born charges with their ground state (8 atoms, 432 k-points, 12×12×12 k-mesh for the density and further k-points of its own for the field's response): 2.1 min on 16 vCPUs (AMD EPYC).", "pydefect, finite-size charge corrections, 5 runs: 2 s each on 4 vCPUs (Intel Xeon), summing to 10 s.", "Its runs, timed or not, include those on the perfect crystal, and any on an element, but not those behind its hull of competing phases."]}}